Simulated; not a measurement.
{"formula": "LiEuTbS3", "space_group": "C2/m", "property": "band gap", "method": {"name": "HSE06, without phonons or spin–orbit coupling", "program": "our DFT code", "known_error": "In our tests on three rock-salt chalcogenides of divalent europium, HSE06's gap was 1 to 1.5 eV narrower than the measured one, and we have no test on its other compounds."}, "notes": ["Whether the gap is direct is judged in the zone of the magnetic cell, which is twice as large as the crystal's primitive cell and folds its bands.", "With divalent europium this gap depends on the code: VASP's is usually about 0.3 eV narrower than our DFT code's.", "Real 4f levels can lie within the gap, and absorb light below it.", "HSE06 with spin–orbit coupling isn't set up here for magnets.", "The remaining notes are on the crystal's structure and ground state.", "Tb is calculated as trivalent, with its 4f electrons held in the core, so their moment and levels are left out. Its PAW file is pslibrary's, regenerated with an added f projector that was set by agreement with VASP.", "r²SCAN can make the volume of a compound of divalent Eu 5% too small.", "r²SCAN can choose the wrong magnetic order in a metal."], "caution": "The crystal's structure or ground state is in some doubt; see the notes after the results.", "structure": {"cell": {"a": 16.884, "b": 3.926, "c": 8.204, "beta": 104.26}, "sites": [["Li", "4i", -0.0007, 0, 0.6982], ["Eu", "4i", 0.366, 0, 0.9338], ["Tb", "4i", 0.3337, 0, 0.4086], ["S", "2a", 0, 0, 0], ["S", "2d", 0, 0.5, 0.5], ["S", "4i", 0.1663, 0, 0.3541], ["S", "4i", 0.1758, 0, 0.824]], "relaxed_in": "r²SCAN", "starting_structure": "a calculated one from the Open Quantum Materials Database"}, "values": {"band_gap_eV": 0.82, "gap_type": "indirect, but nearly direct", "least_direct_gap_eV": 0.85, "band_gap_with_spin_orbit_eV": null}, "ground_state": {"method": "r²SCAN", "program": "our DFT code", "energy_above_hull_meV_per_atom": 1, "band_gap_eV": 0.0, "magnetic_order_without_the_4f_moments_of_Tb": "antiferromagnetic", "kind_of_order_is_decided_in_this_method": false}, "notes_on_the_results": {"notes": ["The structure was relaxed as a metal's, since r²SCAN leaves it no gap.", "The remaining notes are on the crystal's structure and ground state.", "The magnetic order is undecided, since the lowest states are too close to rank with confidence.", "r²SCAN puts europium's filled 4f states too high, which often closes a gap. In that functional the crystal's electrons nearly fill whole bands, so the real one may well be a semiconductor."]}, "run_times": {"this_property": ["Our DFT code, HSE06 single point with band energies, 2 runs (24 atoms, 40 k-points, spin-polarised): 19 min (bands at 4 k-points) and 20 min (bands at 5 k-points) on 32 vCPUs (Intel Xeon).", "Our DFT code, PBEsol+U single point (24 atoms, 12 k-points, spin-polarised): 67 s on 4 vCPUs (Intel Xeon).", "Our DFT code, HSE06 single point (24 atoms, 40 k-points, spin-polarised): 12 min on 32 vCPUs (Intel Xeon).", "Together these used 28 vCPU-hours."]}}